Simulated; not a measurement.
{"formula": "CuAlS0.5Se1.5", "space_group": "I-42d", "property": "random alloy", "of": {"alloy": "CuAl(S1-xSex)2", "x": 0.75}, "method": {"name": "r²SCAN on a special quasirandom cell of 112 atoms, at 0 K and without the entropy of mixing; the gap is HSE06's without spin–orbit coupling, self-consistent on one k-point, plus what a dense mesh adds in the end members, and with degenerate band edges averaged", "program": "The DFT code, and icet 4.0 for the arrangement", "known_error": "In our tests on 14 alloys of tetrahedral semiconductors, the gap (with spin–orbit coupling, where that was calculated) was on average 0.2 eV narrower than the measured one (mostly at low temperature); outside the nitrides the bowing was on average 0.1 eV off, and usually too small; and six alloys' interaction parameters lay on average 0.03 eV from those fitted to phase diagrams, usually above."}, "notes": ["The distances are means over each shared site's 4 nearest atoms.", "The formation energy is relative to fcc Cu, fcc Al, orthorhombic S₈ and trigonal Se.", "Our list of phases has no other structure of this formula, so none was compared."], "values": {"band_gap_eV": 2.46, "band_gap_with_spin_orbit_eV": 2.45, "gap_type": "direct", "valence_top_at": "Γ", "conduction_bottom_at": "Γ", "bowing_at_this_x_eV": 0.24, "end_members_gaps_in_this_structure_eV": {"CuAlS2": 3.16, "CuAlSe2": 2.28}, "mixing_energy_meV_per_atom": 6.0, "interaction_parameter_eV_per_shared_site": 0.064, "formation_energy_eV_per_atom": -0.802, "density_g_per_cm3": 4.5, "volume_Å3_per_atom": 20.75, "volume_above_vegards_law_percent": -0.1, "mean_nearest_neighbour_distances_Å": {"Cu–S": 2.3, "Cu–Se": 2.43, "Al–S": 2.29, "Al–Se": 2.4}}, "structure": {"cell": {"a": 5.519, "c": 10.9}, "sites": [["Cu", "4a", 0, 0, 0], ["Al", "4b", 0, 0, 0.5], [{"S": 0.25, "Se": 0.75}, "8d", 0.2536, 0.25, 0.125]], "relaxed_in": "r²SCAN", "starting_structure": "one between the relaxed CuAlS2 and CuAlSe2, both begun in the structure of CuAlS2, which is a measured one from the Crystallography Open Database"}, "ground_state": {"method": "r²SCAN", "program": "dft", "energy_above_hull_meV_per_atom": 6}, "notes_on_the_results": {"notes": ["The structure is the supercell's average, in CuAlS2's symmetry, and the atoms lie up to 0.19 Å from its sites. A learned potential took the relaxation's first steps, and DFT finished it."]}, "run_times": {"this_property": ["r²SCAN single point, 6 runs (8 atoms): from 9 s (75 k-points, spin-polarised) to 15 s (112 k-points) on 4 vCPUs (AMD EPYC), summing to 65 s.", "r²SCAN relaxation, 2 runs (8 atoms, 75 k-points, 4 steps): 9 to 10 s each on 4 vCPUs (AMD EPYC).", "r²SCAN relaxation (112 atoms, 2×2×2 k-mesh, 4 steps): 1.8 min on 16 vCPUs (AMD EPYC).", "r²SCAN single point with band energies, 6 runs (8 atoms): from 5 s (14 k-points, bands at 2 k-points) to 11 s (75 k-points, bands at 38 k-points) on 4 vCPUs (AMD EPYC), summing to 49 s.", "r²SCAN single point with band energies (112 atoms, 1 k-point, bands at 1 k-point): 38 s on 16 vCPUs (AMD EPYC).", "The learned potential PET-MAD, first guess at the structure, which DFT may not use (8 atoms): 13 s on 4 vCPUs (AMD EPYC).", "The learned potential PET-MAD, relaxations of the shaken end members, with the choice of their supercell (112 atoms): 81 s on 4 vCPUs (AMD EPYC).", "HSE06 single point with band energies, 4 runs (8 atoms, bands at 2 k-points): from 13 s (75 k-points) to 34 s (5×5×5 k-mesh) on 16 vCPUs (AMD EPYC), summing to 79 s.", "icet and the learned potential PET-MAD, search for a special quasirandom structure, and its relaxation to start DFT from (112 atoms): 51 s on 4 vCPUs (AMD EPYC).", "r²SCAN+SOC single point with band energies, 2 runs (8 atoms, 14 k-points, bands at 2 k-points): 12 to 18 s each on 4 vCPUs (AMD EPYC).", "HSE06 single point with unfolded bands (112 atoms, 1 k-point, bands at 1 k-point): 18 min on 32 vCPUs (AMD EPYC).", "Together these used 11 vCPU-hours.", "Its runs, timed or not, include those on its pure end members."]}}